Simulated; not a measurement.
{"formula": "Tl5BrF4", "space_group": "C2/m", "property": "refractive index and optical absorption", "method": {"name": "r²SCAN+rVV10 by independent particles, moved to HSE06's gap, without excitons, local fields, phonons or spin–orbit coupling", "program": "dft", "known_error": "In our tests on 54 crystals with direct gaps over 1.2 eV, it missed the refractive index measured below the gap by 3% on average, while Abbe numbers were about a quarter too high, and absorption near the edge was often only half the measured."}, "notes": ["If p, d or f levels of Tl form a band edge, spin–orbit coupling mixes them, which can shrink the spread between polarisations.", "The onsets share the error of HSE06's gap. In our tests on ten halides of Tl or Pb, HSE06 without spin–orbit coupling missed the measured gap by 0.3 eV on average, either way.", "In our tests on five halides of Tl or Pb, HSE06's gap with the coupling was 0.4 to 1.0 eV narrower than the measured one.", "Coordinates of k are in the reciprocal axes of the conventional cell.", "The remaining notes are on the crystal's structure and ground state.", "Without spin–orbit coupling, the gap in r²SCAN+rVV10 of a halide of Tl or Pb is typically about 10% too narrow.", "With spin–orbit coupling a gap in r²SCAN+rVV10 is usually too narrow, so it needn't be nearer the real one than the gap without."], "caution": "Some of these results are doubtful; see the notes after them.", "structure": {"cell": {"a": 12.84, "b": 3.937, "c": 10.35, "beta": 117.66}, "sites": [["Tl", "2a", 0, 0, 0], ["Tl", "4i", 0.1943, 0, 0.8285], ["Tl", "4i", 0.3625, 0, 0.6266], ["Br", "2c", 0, 0, 0.5], ["F", "4i", 0.2047, 0, 0.2494], ["F", "4i", 0.4477, 0, 0.1501]], "relaxed_in": "r²SCAN+rVV10", "starting_structure": "a calculated one from the Alexandria database"}, "values": {"refractive_index_at_long_wavelengths": 2.22, "electronic_permittivity": 4.92, "refractive_index_at_589_nm": 2.36, "refractive_index_at_589_nm_by_polarisation": {"along b": 2.3, "along a": 2.37, "perpendicular to the ab plane": 2.42}, "birefringence_at_long_wavelengths": 0.094, "birefringence_at_589_nm": 0.119, "abbe_number": null, "onset_of_direct_absorption_at_1_per_μm_eV": 2.74, "onset_above_band_gap_eV": 0.3, "onset_of_direct_absorption_at_10_per_μm_eV": 3.43, "direct_absorption_at_589_nm_per_μm": 0, "efficiency_of_an_ideal_solar_cell_0.5_μm_thick_by_direct_absorption_percent": 6.7}, "ground_state": {"method": "r²SCAN+rVV10", "program": "dft", "energy_above_hull_meV_per_atom": 61, "magnetic_order": "none"}, "notes_on_the_results": {"notes": ["Every transition is moved up by 0.46 eV, which makes the least direct gap 2.71 eV, as in HSE06. The band gap in HSE06 is 2.44 eV, and without phonons nothing is absorbed between the two.", "The transition across r²SCAN+rVV10's least direct gap, at the zone-boundary point k = (0, 0, 0.5), is allowed: its Kane energy 2|p|²/m is 2.19 eV, as a mean over polarisations.", "Some polarisation reaches 1 per μm at 2.71 eV, and at 3.03 eV all of them do, a spread of 0.33 eV. The first polarisation lies at 3° from a and the last nearly perpendicular to the ab plane, 82° apart.", "Up to 10 eV, the mean ε₂, smoothed by 0.1 eV, has peaks of 6.1 at 4.7 eV and 3.7 at 8.7 eV.", "The mean index rises by 0.1461 from 656 to 486 nm, for an Abbe number of 9.3, which doesn't count, since the crystal absorbs at or near those wavelengths.", "Sunlight (AM1.5G) offers 7.0 mA/cm² above the band gap of 2.44 eV, of which a film 500 nm thick on a mirror, with no reflection at its front, absorbs 3.4 by direct transitions. With only the radiative loss of a perfect absorber with that gap, a film's efficiency would be 6.7%.", "Spin–orbit coupling, which is left out, narrows the least direct gap by 0.18 eV, and may move the onsets by as much."]}, "run_times": {"this_property": ["HSE06 single point with band energies (10 atoms, 36 k-points, bands at 4 k-points): 15 s on 16 vCPUs (Intel Xeon).", "r²SCAN+rVV10 single point with independent-particle optics (10 atoms, 80 k-points, 40-point k-mesh for the optics, 94 bands, k·p interpolation between the k-points): 55 s on 4 vCPUs (Intel Xeon).", "r²SCAN+rVV10 single point with independent-particle optics (10 atoms, 80 k-points, 1 k-point for the optics, 18 empty bands): 35 s on 4 vCPUs (Intel Xeon).", "Together these used 10 vCPU-minutes."]}}